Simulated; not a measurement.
{"formula": "CaZnOS", "space_group": "P6_3mc", "property": "phonon spectrum", "method": {"name": "harmonic phonons by finite displacements in r²SCAN", "program": "The DFT code for the forces and phonopy 4.13 for the interpolation, with our own scripts for the force constants and sums", "known_error": "In our tests of r²SCAN on insulators without moments, the highest optical frequency at Γ, without any longitudinal shift, was typically 1.3% from the measured one (91 crystals) and the entropy at 298 K 1.2% (62), with nine in ten within about 6 and 4%, but one soft polar mode was 30% too low."}, "notes": ["The force constants are from frozen waves at 8 distinct wavevectors, on a superlattice that is at least 15 Å across.", "The LO–TO splitting is from Born charges and ε∞ found by perturbation theory with r²SCAN.", "The sums over the modes are given whether or not the crystal survives to each temperature, and leave out anharmonicity and thermal expansion.", "An instability between the calculated wavevectors could be missed, as could a weak one to a uniform strain.", "The Debye temperature is that of a Debye spectrum with the same mean frequency, and can lie far from the usual one, which rests on the sound waves.", "The dispersion's lines are in the reciprocal axes of the conventional cell, and run from Γ up to the wave that doubles the primitive cell. A point with * is interpolated, which is least sure for the lowest branches, and can make a real mode imaginary. At ζ = 0 the longitudinal modes have their shift for that direction.", "The remaining notes are on the crystal's structure and ground state.", "The gap in r²SCAN is typically 20 to 30% too narrow, by our tests."], "structure": {"cell": {"a": 3.75, "c": 11.333}, "sites": [["Ca", "2b", "1/3", "2/3", 0], ["Zn", "2a", 0, 0, 0.229], ["O", "2a", 0, 0, 0.0616], ["S", "2b", "1/3", "2/3", 0.3107]], "relaxed_in": "r²SCAN", "starting_structure": "a calculated one from the Materials Project"}, "values": {"has_imaginary_modes": false, "highest_frequency_cm-1": 620, "optical_frequencies_at_gamma_cm-1": [71, 71, 97, 97, 118, 118, 128, 195, 196, 244, 244, 244, 244, 264, 299, 364, 364, 365, 365, 539, 620], "frequencies_at_zone_boundary_cm-1": {"A": [44, 44, 44, 44, 79, 79, 110, 110, 110, 110, 228, 228, 244, 244, 244, 244, 293, 293, 364, 364, 364, 364, 620, 620], "M": [86, 88, 91, 106, 129, 132, 154, 160, 175, 189, 232, 235, 267, 269, 292, 298, 328, 335, 354, 356, 410, 421, 527, 527], "L": [87, 87, 101, 101, 130, 130, 157, 157, 182, 182, 233, 233, 268, 268, 296, 296, 331, 331, 355, 355, 416, 416, 527, 527]}, "dispersion_cm-1": {"(ζ, 0, 0)": {"ζ = 0": [0, 0, 0, 71, 71, 97, 97, 117, 118, 128, 195, 196, 244, 244, 244, 264, 286, 299, 364, 365, 365, 461, 539, 620], "ζ = 1/8*": [40, 42, 75, 75, 82, 107, 108, 123, 136, 149, 187, 194, 247, 248, 259, 262, 284, 294, 363, 364, 391, 460, 537, 597], "ζ = 1/4": [69, 79, 82, 84, 111, 121, 130, 136, 163, 188, 210, 212, 252, 253, 257, 257, 304, 312, 359, 361, 411, 455, 533, 559], "ζ = 3/8*": [81, 82, 89, 108, 118, 134, 148, 153, 167, 195, 232, 239, 264, 265, 266, 277, 321, 327, 355, 358, 413, 438, 528, 535], "ζ = 1/2": [86, 88, 91, 106, 129, 132, 154, 160, 175, 189, 232, 235, 267, 269, 292, 298, 328, 335, 354, 356, 410, 421, 527, 527]}, "(ζ, ζ, 0)": {"ζ = 0": [0, 0, 0, 71, 71, 97, 97, 117, 118, 128, 195, 196, 244, 244, 244, 264, 286, 299, 364, 365, 365, 461, 539, 620], "ζ = 1/6*": [73, 90, 92, 96, 110, 122, 150, 154, 162, 189, 217, 222, 247, 249, 268, 269, 306, 312, 361, 362, 412, 448, 531, 549], "ζ = 1/4": [79, 110, 112, 113, 113, 130, 161, 184, 197, 203, 229, 240, 259, 269, 292, 292, 316, 320, 363, 364, 408, 421, 525, 527], "ζ = 1/3*": [97, 97, 112, 116, 116, 137, 173, 173, 219, 219, 245, 245, 263, 268, 308, 308, 314, 315, 367, 367, 403, 403, 522, 523], "ζ = 1/2": [86, 88, 91, 106, 129, 132, 154, 160, 175, 189, 232, 235, 267, 269, 292, 298, 328, 335, 354, 356, 410, 421, 527, 527]}, "(0, 0, ζ)": {"ζ = 0": [0, 0, 0, 71, 71, 97, 97, 117, 117, 128, 195, 244, 244, 244, 244, 255, 282, 299, 364, 364, 365, 365, 619, 620], "ζ = 1/8*": [12, 12, 20, 68, 68, 99, 99, 117, 117, 123, 198, 244, 244, 244, 244, 253, 283, 298, 364, 364, 365, 365, 619, 620], "ζ = 1/4*": [23, 23, 40, 62, 62, 103, 103, 112, 116, 116, 207, 244, 244, 244, 244, 246, 287, 297, 364, 364, 365, 365, 619, 620], "ζ = 3/8*": [34, 34, 54, 54, 60, 96, 107, 107, 113, 113, 217, 238, 244, 244, 244, 244, 290, 296, 364, 364, 365, 365, 620, 620], "ζ = 1/2": [44, 44, 44, 44, 79, 79, 110, 110, 110, 110, 228, 228, 244, 244, 244, 244, 293, 293, 364, 364, 364, 364, 620, 620]}}, "density_of_states": {"bin_width_cm-1": 40, "percent_of_modes": [0, 5, 16, 10, 11, 8, 13, 9, 6, 6, 7, 1, 0, 7, 1, 0]}, "mean_frequency_cm-1": 252, "mean_frequency_by_element_cm-1": {"Ca": 204, "Zn": 160, "O": 395, "S": 248}, "debye_temperature_of_the_mean_frequency_K": 483, "widest_gap_cm-1": 61, "branch_groups": [{"branches": 18, "range_cm-1": [0, 335], "kinetic_energy_percent": {"S": 32, "Zn": 32, "Ca": 30}}, {"branches": 4, "range_cm-1": [354, 461], "kinetic_energy_percent": {"O": 80, "Ca": 16}}, {"branches": 2, "range_cm-1": [522, 620], "kinetic_energy_percent": {"O": 88, "Zn": 10}}], "zero_point_energy_meV_per_atom": 46.8, "vibrational_free_energy_meV_per_atom": {"50 K": 47, "100 K": 44, "200 K": 31, "298 K": 9, "600 K": -100, "1000 K": -302}, "vibrational_entropy_J_per_K_mol_atoms": {"50 K": 2.0, "100 K": 7.3, "200 K": 17.8, "298 K": 25.9, "600 K": 42.0, "1000 K": 54.4}, "isochoric_heat_capacity_J_per_K_mol_atoms": {"50 K": 4.5, "100 K": 11.2, "200 K": 18.7, "298 K": 21.6, "600 K": 24.0, "1000 K": 24.6}, "isochoric_specific_heat_at_298_K_J_per_g_K": 0.563, "mean_on_site_force_constant_N_per_m": {"Ca": 118, "Zn": 138, "O": 163, "S": 127}, "rms_displacement_along_one_axis_at_298_K_Å": {"Ca": 0.096, "Zn": 0.098, "O": 0.092, "S": 0.09}, "rms_displacement_along_one_axis_at_0_K_Å": {"Ca": 0.051, "Zn": 0.046, "O": 0.058, "S": 0.051}, "rms_displacement_by_axis_at_298_K_Å": {"Ca": {"c": 0.114, "perpendicular to c": 0.085}, "Zn": {"c": 0.09, "perpendicular to c": 0.101}, "O": {"c": 0.089, "perpendicular to c": 0.094}, "S": {"c": 0.099, "perpendicular to c": 0.085}}}, "ground_state": {"method": "r²SCAN", "program": "dft", "energy_above_hull_meV_per_atom": 5, "magnetic_order": "none"}, "notes_on_the_results": {"notes": ["The optical frequencies at Γ are without the shift of the longitudinal modes, which takes none above the highest.", "The zone's boundary is listed only where a wave doubles the cell. The softest mode there has 47% of its kinetic energy on Zn, 23% on Ca and 20% on S, and moves the atoms mostly perpendicular to c."]}, "run_times": {"this_property": ["r²SCAN single point, 9 runs (8 atoms, 256 k-points): 12 to 26 s each on 4 vCPUs (AMD EPYC), summing to 3.4 min.", "r²SCAN single point, 48 runs: from 12 s (16 atoms, 128 k-points) to 47 s (32 atoms, 64 k-points) on 16 vCPUs (AMD EPYC), summing to 18 min.", "r²SCAN DFPT permittivity and Born charges with their ground state (8 atoms, 72 k-points, further k-points of its own for the field's response): 20 s on 4 vCPUs (AMD EPYC).", "phonopy, phonon spectrum and thermal properties from given force constants (8 atoms): 2 s on 4 vCPUs (Intel Xeon).", "phonopy, phonon density of states from given force constants (8 atoms): 2 s on 4 vCPUs (Intel Xeon).", "phonopy, phonon dispersion from given force constants (8 atoms): 1 s on 4 vCPUs (Intel Xeon).", "Together these used 5.2 vCPU-hours."]}}